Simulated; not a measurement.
{"formula": "Rb4Nb2Si8O23", "space_group": "P-1", "property": "electric field gradients and quadrupole couplings", "method": {"name": "r²SCAN", "program": "dft", "known_error": "In our tests on 74 crystals, 83 quadrupole couplings of various elements lay typically 10% from the measured ones, and within 25% four times in five, though small ones can be far off."}, "notes": ["The gradients are for atoms at rest. Vzz is the tensor's principal value of largest size. A coupling is the size of eQVzz/h, for the isotope's tabulated quadrupole moment Q (Stone, IAEA, INDC(NDS)-0833, 2021). A site's number counts its element's sites in the structure's order.", "The remaining notes are on the crystal's structure and ground state.", "In a wide-gap oxide of Ti, V, Nb, Ta, Mo or W, the gap in r²SCAN is typically 0 to 15% below the measured edge of absorption, by our tests."], "structure": {"cell": {"a": 6.919, "b": 7.794, "c": 11.037, "alpha": 76.36, "beta": 89.03, "gamma": 71.54}, "sites": [["Rb", "2i", 0.291, 0.2792, 0.4934], ["Rb", "2i", 0.3147, 0.2225, 0.1475], ["Nb", "2i", 0.2152, 0.7559, 0.6808], ["Si", "2i", 0.0534, 0.3635, 0.7854], ["Si", "2i", 0.1562, 0.7969, 0.9971], ["Si", "2i", 0.1667, 0.8323, 0.368], ["Si", "2i", 0.4995, 0.302, 0.8046], ["O", "1a", 0, 0, 0], ["O", "2i", 0.0243, 0.5712, 0.7124], ["O", "2i", 0.0221, 0.7498, 0.2996], ["O", "2i", 0.0568, 0.0493, 0.3626], ["O", "2i", 0.0711, 0.6412, 0.0869], ["O", "2i", 0.1751, 0.7657, 0.8605], ["O", "2i", 0.2275, 0.7066, 0.5082], ["O", "2i", 0.293, 0.2455, 0.829], ["O", "2i", 0.3734, 0.8975, 0.6484], ["O", "2i", 0.3792, 0.7735, 0.0578], ["O", "2i", 0.3711, 0.821, 0.2881], ["O", "2i", 0.4567, 0.5191, 0.7451]], "relaxed_in": "r²SCAN", "starting_structure": "a measured one from the Crystallography Open Database"}, "values": {"sites": {"Rb1": {"Vzz_1e21_V_per_m2": -2.47, "asymmetry": 0.63, "isotope": "87Rb", "quadrupole_coupling_size_MHz": 7.97, "highest_NQR_line_MHz": 4.24}, "Rb2": {"Vzz_1e21_V_per_m2": 2.81, "asymmetry": 0.59, "isotope": "87Rb", "quadrupole_coupling_size_MHz": 9.06, "highest_NQR_line_MHz": 4.79}, "Nb": {"Vzz_1e21_V_per_m2": -7.08, "asymmetry": 0.08, "Vzz_axis": "towards a neighbouring O", "isotope": "93Nb", "quadrupole_coupling_size_MHz": 54.8, "highest_NQR_line_MHz": 9.13}, "Si1": {"Vzz_1e21_V_per_m2": -3.1, "asymmetry": 0.15}, "Si2": {"Vzz_1e21_V_per_m2": -2.59, "asymmetry": 0.22}, "Si3": {"Vzz_1e21_V_per_m2": 2.41, "asymmetry": 0.76}, "Si4": {"Vzz_1e21_V_per_m2": -1.89, "asymmetry": 0.44}, "O1": {"Vzz_1e21_V_per_m2": 9.69, "asymmetry": 0.09, "isotope": "17O", "quadrupole_coupling_size_MHz": 6.0, "highest_NQR_line_MHz": 1.8}, "O2": {"Vzz_1e21_V_per_m2": 4.54, "asymmetry": 0.34, "isotope": "17O", "quadrupole_coupling_size_MHz": 2.81, "highest_NQR_line_MHz": 0.824}, "O3": {"Vzz_1e21_V_per_m2": 9.29, "asymmetry": 0.14, "isotope": "17O", "quadrupole_coupling_size_MHz": 5.75, "highest_NQR_line_MHz": 1.72}, "O4": {"Vzz_1e21_V_per_m2": 5.58, "asymmetry": 0.24, "isotope": "17O", "quadrupole_coupling_size_MHz": 3.45, "highest_NQR_line_MHz": 1.02}, "O5": {"Vzz_1e21_V_per_m2": 7.87, "asymmetry": 0.29, "isotope": "17O", "quadrupole_coupling_size_MHz": 4.87, "highest_NQR_line_MHz": 1.44}, "O6": {"Vzz_1e21_V_per_m2": 6.45, "asymmetry": 0.09, "isotope": "17O", "quadrupole_coupling_size_MHz": 3.99, "highest_NQR_line_MHz": 1.2}, "O7": {"Vzz_1e21_V_per_m2": 5.55, "asymmetry": 0.49, "isotope": "17O", "quadrupole_coupling_size_MHz": 3.44, "highest_NQR_line_MHz": 0.989}, "O8": {"Vzz_1e21_V_per_m2": 7.59, "asymmetry": 0.32, "isotope": "17O", "quadrupole_coupling_size_MHz": 4.7, "highest_NQR_line_MHz": 1.38}, "O9": {"Vzz_1e21_V_per_m2": -3.94, "asymmetry": 0.18, "isotope": "17O", "quadrupole_coupling_size_MHz": 2.44, "highest_NQR_line_MHz": 0.727}, "O10": {"Vzz_1e21_V_per_m2": 8.18, "asymmetry": 0.27, "isotope": "17O", "quadrupole_coupling_size_MHz": 5.07, "highest_NQR_line_MHz": 1.5}, "O11": {"Vzz_1e21_V_per_m2": 8.16, "asymmetry": 0.23, "isotope": "17O", "quadrupole_coupling_size_MHz": 5.05, "highest_NQR_line_MHz": 1.5}, "O12": {"Vzz_1e21_V_per_m2": 5.31, "asymmetry": 0.17, "isotope": "17O", "quadrupole_coupling_size_MHz": 3.29, "highest_NQR_line_MHz": 0.981}}}, "ground_state": {"method": "r²SCAN", "program": "dft", "energy_above_hull_meV_per_atom": 0, "magnetic_order": "none"}, "notes_on_the_results": {"notes": ["By Löwdin's projections, Nb's d orbitals hold 2.99 electrons, and dxy + dx²−y² − (dxz + dyz)/2 − dz² is −0.22, with z along the axis of Vzz. These counts move charge from anions to cations, so they compare only between sites with like neighbours, and to about 0.03 electron. A positive imbalance makes Vzz more positive, but uneven p orbitals, which aren't counted, often outweigh it."]}, "run_times": {"this_property": ["r²SCAN single point with electric field gradients (37 atoms, 80 k-points): 21 s on 16 vCPUs (AMD EPYC).", "r²SCAN single point (37 atoms, 80 k-points): 36 s on 16 vCPUs (AMD EPYC).", "Together these used 15 vCPU-minutes."]}}